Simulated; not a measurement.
{"formula": "Y2O3", "space_group": "Ia-3", "property": "a dopant's or impurity's charge states, levels and formation energy", "of": {"defect": "Ca on Y's site", "site": ["Y", "8a", 0, 0, 0]}, "series": ["Guests on Y's site in Y2O3 (Ia-3)", "Ca on Y's site in different crystals"], "results": {"r²SCAN": {"method": {"name": "r²SCAN supercell at one k-point, searched from several starting structures in PBEsol, corrected for its size, and set against HSE06's band edges, with the energies of the states that are stable or nearly so from a larger supercell of 160 atoms", "program": "VASP 6.6.1 for the supercells and the alignment of the band edges, and our DFT code for the host's permittivities, gap in HSE06 and competing phases, with our own scripts for the search, the relaxations and the size correction", "known_error": "As it's run here, 23 levels of single acceptors were 0.20 eV from measured ones on average, or 48% of their mean depth, and mostly too deep. It gave no value for 1 more, which may be the harder ones. The tests of the method as it's run here weren't blind: the calculation, and our rules for which values count, were refined after results on those cases had been seen, though nothing was fitted to them. With earlier builds and no larger supercell, a blind test missed our pass mark on 15 acceptors, whose depths were 0.20 eV from measured ones on average (75% of the mean depth), and mostly too large. Localised holes have come out as much as 0.8 eV too deep, which for Zn in Ga₂O₃ was 108% of the measured depth. Formation energies were checked only for 8 interstitial 3d metals in Si, and were 0.43 eV (16%) from measured ones on average, and mostly too low.", "formation_energies": "They are VASP's, all lowered by 0.04 eV, which is our DFT code's difference from it on single points at a charge of −1, each with its own elements. That is because VASP's PAW files here are lighter."}, "values": {"host_band_gap_in_HSE06_eV": 5.65, "stable_charges": [1, 0, -1], "transition_levels": [{"charges": "+1/0", "above_valence_band_eV": null, "below_conduction_band_eV": null}, {"charges": "0/-1", "rests_on": "the carrier's orbital in the distorted cell without it, which avoids self-interaction", "above_valence_band_eV": 1.0, "below_conduction_band_eV": 4.65, "kind": "hole localised at the defect"}], "formation_energy_with_fermi_level_at_valence_band_top_eV": {"+1": 1.21, "0": 1.57, "-1": 2.58}, "formation_energy_with_fermi_level_in_mid_gap_eV": -0.25, "growth_for_these_energies": {"favours_the_defect": "most", "chemical_potentials_from_elements_at_0_K_eV": {"Ca": -5.31, "Y": -8.04}, "in_equilibrium_with": ["O₂ gas at 1000 K and 1 bar", "solid CaO from the Materials Project"]}, "unpaired_electrons": {"+1": 0, "0": 1, "-1": 0}, "capture_of_a_carrier": {"charge_before": 0, "captures": "electron", "zero_phonon_line_eV": 4.65, "relaxation_energy_eV": 1.04, "mean_phonon_energy_meV": 49, "huang_rhys_factor": 21.3, "classical_barrier_to_nonradiative_capture_eV": 3.11, "emission_peak_if_radiative_eV": 3.6, "emission_width_at_300_K_eV": 0.62}}, "bader_charges": {"method": "Bader's partition of r²SCAN's density in our DFT code, on VASP's structures and spins, in units of e. They are usually much smaller than formal charges.", "by_the_cell's_charge": {"+1": {"guest": 1.58, "atom_that_it_replaces": 2.22, "nearest_neighbours": [{"element": "O", "count": 6, "mean_charge": -1.35, "in_the_perfect_crystal": -1.47}]}, "−1": {"guest": 1.57, "atom_that_it_replaces": 2.22, "nearest_neighbours": [{"element": "O", "count": 6, "mean_charge": -1.47, "in_the_perfect_crystal": -1.47}]}}}, "second_code": {"method": "Our DFT code repeated the stable states in r²SCAN as single points on VASP's structures and spins, with its own PAW files and its own energies of the elements. It then searched each for a lower electronic state, with the spin free and the atoms held. The structures, the band edges, any change in a larger supercell and any hydrogen-like estimate are taken from the first calculation, so those aren't checked. For a localised carrier only the closed shell at its structure was repeated, since its energy is taken from that.", "levels_above_valence_band": {"(0/−1)": {"VASP_eV": 1.0, "dft_eV": 1.0, "difference_as_percent_of_the_gap": -0.1}}, "formation_energy_from_the_elements_in_mid_gap": {"VASP_eV": 2.52, "dft_eV": 2.48, "difference_as_percent": -1.6}, "search_by_charge": {"+1": "It found no state more than 0.05 eV lower.", "−1": "It found no state more than 0.05 eV lower."}}}, "HSE06": {"method": {"name": "HSE06 supercell at one k-point, with the atoms relaxed from where r²SCAN left them after a search in PBEsol, and corrected for its size, with r²SCAN's changes of energy in a larger supercell of 160 atoms", "program": "Our DFT code, after the semilocal runs in VASP 6.6.1, with our own scripts for the search, the relaxations and the size correction", "known_error": "As it's run here, 22 levels of single acceptors were 0.12 eV from measured ones on average, or 29% of their mean depth. It gave no value for 2 more, which may be the harder ones. The tests of the method as it's run here weren't blind: the calculation, and our rules for which values count, were refined after results on those cases had been seen, though nothing was fitted to them. It usually binds a localised hole less deeply than the study in r²SCAN does."}, "values": {"host_band_gap_eV": 5.65, "stable_charges": [1, -1], "transition_levels": [{"charges": "+1/-1", "above_valence_band_eV": 0.83, "below_conduction_band_eV": 4.83}]}}, "DD-RSH-CAM": {"method": {"name": "DD-RSH-CAM supercell at one k-point, with the atoms relaxed from where r²SCAN left them after a search in PBEsol, and corrected for its size, with r²SCAN's changes of energy in a larger supercell of 160 atoms", "program": "Our DFT code, after the semilocal runs in VASP 6.6.1, with our own scripts for the search, the relaxations and the size correction", "known_error": "As it's run here, 20 levels of single acceptors were 0.53 eV from measured ones on average, or 122% of their mean depth, and mostly too deep. We count that as a miss. It gave no value for 4 more, which may be the harder ones. The tests of the method as it's run here weren't blind: the calculation, and our rules for which values count, were refined after results on those cases had been seen, though nothing was fitted to them. Localised holes have come out over 1 eV too deep, which for Li in MgO is over 150% of the measured depth."}, "values": {"host_band_gap_eV": 7.08, "stable_charges": [2, 1, -1], "further_charges_may_be_stable": true, "transition_levels": [{"charges": "+2/+1", "rests_on": "a bond between the host's own O atoms, which the guest hardly binds or doesn't bind, in the structure that was found", "below_conduction_band_eV": 6.1}, {"charges": "+1/-1", "above_valence_band_eV": 1.91, "below_conduction_band_eV": 5.17}]}}}, "formation_energy_from_the_elements_in_mid_gap": {"about": "The guest comes from its element at 0 K, and any atom that it replaces returns to its own, so no compound limits their chemical potentials. The Fermi level is in the middle of HSE06's gap, and each method has its own lowest charge there. The elements have r²SCAN's structures and magnetic orders in each method, but for weak moments and moves worth under 0.05 eV, and any change that r²SCAN found in a larger supercell is added in each. Unless it's noted otherwise, the r²SCAN and rev-vdW-DF2 values are VASP's, shifted by our DFT code's difference from it on single points in r²SCAN. The HSE06 value comes from the same code and supercells as its levels, with no dispersion forces. The rev-vdW-DF2 value comes from single points in VASP on r²SCAN's structures and spins, at each charge within 0.5 eV of the lowest in r²SCAN. HSE06's and rev-vdW-DF2's formation energies haven't been checked against measurements. HSE06's value rests on elemental Y, and a hybrid is poorly suited to a metal with partly filled d bands.", "r²SCAN": {"program": "VASP, shifted towards our DFT code", "charge": -1, "energy_eV": 2.48}, "HSE06": {"program": "our DFT code", "charge": -1, "energy_eV": 2.63, "by_charge_with_fermi_level_at_valence_band_top_eV": {"+1": 3.8, "−1": 5.46}}, "rev-vdW-DF2": {"program": "VASP, shifted towards our DFT code", "charge": -1, "energy_eV": 2.17}, "agreement": {"on_the_sign": "they agree", "spread_eV": 0.46, "spread_as_percent_of_the_mean_size": 19}}, "explaining_quantities": {"about": "These are for the first supercell, and the charges that came out stable, except those whose energy is only an estimate. Each functional relaxes from the last one's structure, and stops once it's predicted to gain under 8 meV more (16 in r²SCAN, after its first step), so distances may be a few hundredths of an Å off its own minimum, or still the last one's. One k-point can split bonds that should be equal, by as much as 6% for a soft centre in a narrow gap, and so a splitting of that size doesn't show a real distortion. A guest's move off its site may be false too. Orbitals are Kohn–Sham ones at the supercell's one k-point, which misses the band edges, and count from that functional's own valence-band top with no correction for the cell's charge, so they aren't transition levels. The nearest atoms needn't all be bonded.", "host_band_edges_on_r²SCAN's_structure_with_the_mean_potentials_aligned": {"r²SCAN": {"valence_band_top_eV": 0.0, "conduction_band_bottom_eV": 4.67}, "HSE06": {"valence_band_top_eV": -0.74, "conduction_band_bottom_eV": 4.92}}, "host_static_permittivity_in_r²SCAN_principal_values": [12.8, 12.8, 12.8], "r²SCAN": {"moments_and_shares": "within VASP's atomic spheres", "nearest_atoms_of_the_replaced_atom_Å": {"O": [2.28, 2.28, 2.28, 2.28, 2.28, 2.28]}, "by_charge": {"+1": {"no_atom_moved_in_this_functional": true, "nearest_atoms_Å": {"O": [2.29, 2.34, 2.37, 2.37, 2.38, 2.56]}, "guest_off_its_site_Å": 0.1, "largest_move_of_a_host_atom_Å": 0.89, "the_cell's_moment_μB": 0, "highest_filled_orbital": {"eV": 0.03, "percent_on_the_guest": 0}, "lowest_empty_orbital": {"eV": 3.47, "percent_on_the_guest": 1}}, "0": {"nearest_atoms_Å": {"O": [2.3, 2.35, 2.35, 2.36, 2.36, 2.49]}, "guest_off_its_site_Å": 0.08, "largest_move_of_a_host_atom_Å": 0.15, "percent_of_the_trapped_carrier_on_the_guest": 1}, "-1": {"no_atom_moved_in_this_functional": true, "nearest_atoms_Å": {"O": [2.37, 2.37, 2.37, 2.37, 2.37, 2.37]}, "guest_off_its_site_Å": 0.0, "largest_move_of_a_host_atom_Å": 0.09, "the_cell's_moment_μB": 0, "highest_filled_orbital": {"eV": 0.05, "percent_on_the_guest": 0}, "lowest_empty_orbital": {"eV": 5.08, "percent_on_the_guest": 1}}}}, "HSE06": {"moments_and_shares": "Hirshfeld's and Voronoi's, in our DFT code", "nearest_atoms_of_the_replaced_atom_Å": {"O": [2.28, 2.28, 2.28, 2.28, 2.28, 2.28]}, "by_charge": {"+1": {"nearest_atoms_Å": {"O": [2.3, 2.35, 2.38, 2.38, 2.38, 2.57]}, "guest_off_its_site_Å": 0.1, "largest_move_of_a_host_atom_Å": 0.9, "the_cell's_moment_μB": 0, "highest_filled_orbital": {"eV": 0.02, "percent_on_the_guest": 0}, "lowest_empty_orbital": {"eV": 5.1, "percent_on_the_guest": 2}}, "-1": {"no_atom_moved_in_this_functional": true, "nearest_atoms_Å": {"O": [2.37, 2.37, 2.37, 2.37, 2.37, 2.37]}, "guest_off_its_site_Å": 0.0, "largest_move_of_a_host_atom_Å": 0.09, "the_cell's_moment_μB": 0, "highest_filled_orbital": {"eV": 0.05, "percent_on_the_guest": 0}, "lowest_empty_orbital": {"eV": 6.09, "percent_on_the_guest": 1}}}}, "DD-RSH-CAM": {"moments_and_shares": "Hirshfeld's and Voronoi's, in our DFT code", "nearest_atoms_of_the_replaced_atom_Å": {"O": [2.28, 2.28, 2.28, 2.28, 2.28, 2.28]}, "by_charge": {"+1": {"nearest_atoms_Å": {"O": [2.3, 2.35, 2.38, 2.38, 2.4, 2.59]}, "guest_off_its_site_Å": 0.11, "largest_move_of_a_host_atom_Å": 0.94, "the_cell's_moment_μB": 0, "highest_filled_orbital": {"eV": 0.03, "percent_on_the_guest": 0}, "lowest_empty_orbital": {"eV": 7.03, "percent_on_the_guest": 3}}, "-1": {"nearest_atoms_Å": {"O": [2.38, 2.38, 2.38, 2.38, 2.38, 2.38]}, "guest_off_its_site_Å": 0.0, "largest_move_of_a_host_atom_Å": 0.1, "the_cell's_moment_μB": 0, "highest_filled_orbital": {"eV": 0.03, "percent_on_the_guest": 0}, "lowest_empty_orbital": {"eV": 7.54, "percent_on_the_guest": 1}}}}}, "structure": {"host": {"relaxed_in": "r²SCAN", "relaxed_by": "our DFT code", "cell": {"a": 10.609}, "sites": [["Y", "8a", 0, 0, 0], ["Y", "24d", 0.2826, 0, 0.25], ["O", "48e", 0.0983, 0.1408, 0.6299]], "starting_structure": "a measured one from the Crystallography Open Database"}, "defect_in_r²SCAN": {"supercell_vectors_Å": [[0.0, 0.0, -10.609], [0.0, 10.609, 0.0], [10.609, 0.0, 0.0]], "the_16_nearest_atoms_from_the_guest_by_charge_Å": {"+1": [["O", 1.05, -1.52, -1.35], ["O", 1.5, 1.42, -1.09], ["O", -1.49, 1.15, -1.44], ["O", 1.35, -1.1, 1.6], ["O", -1.61, -1.3, 1.18], ["O", -0.6, 2.2, 1.16], ["Y", 2.26, 0.01, -2.59], ["Y", 2.59, -2.29, 0.07], ["Y", -0.07, 2.67, -2.25], ["O", 0.45, 3.3, 1.15], ["Y", -0.08, -2.61, 2.38], ["Y", -2.77, 2.43, -0.04], ["Y", -2.47, -0.08, 2.8], ["Y", -0.06, -2.6, -2.92], ["Y", 2.63, 2.94, -0.04], ["Y", 2.93, 0.01, 2.71]], "0": [["O", -1.09, 1.48, 1.38], ["O", 1.56, 1.34, -1.15], ["O", -1.4, 1.04, -1.58], ["O", -1.52, -1.47, 1.05], ["O", 1.44, -1.18, 1.45], ["O", 1.11, -1.7, -1.44], ["Y", -2.63, 2.24, -0.05], ["Y", -2.29, -0.06, 2.6], ["Y", 0.01, 2.58, -2.34], ["Y", 0.01, -2.7, 2.26], ["Y", 2.37, 0.01, -2.7], ["Y", 2.74, -2.41, 0.04], ["Y", 0.0, 2.58, 2.95], ["Y", 2.66, 2.93, -0.05], ["Y", 3.0, -0.07, 2.61], ["Y", -2.98, -0.05, -2.68]], "-1": [["O", -1.11, 1.54, 1.41], ["O", 1.54, 1.41, -1.11], ["O", 1.42, -1.11, 1.54], ["O", -1.42, 1.1, -1.55], ["O", -1.55, -1.42, 1.1], ["O", 1.11, -1.55, -1.42], ["Y", -2.3, 0.0, 2.63], ["Y", -2.64, 2.3, -0.01], ["Y", -0.01, -2.64, 2.3], ["Y", 0.0, 2.63, -2.3], ["Y", 2.3, -0.01, -2.64], ["Y", 2.64, -2.31, 0.0], ["Y", 2.64, 2.99, -0.02], ["Y", -0.01, 2.64, 2.99], ["Y", 2.99, -0.02, 2.64], ["Y", -2.99, 0.01, -2.65]]}}}, "notes": {"on all the methods": ["Charges from +3 to −1 were calculated, in a supercell of 80 atoms whose images lie 10.6 Å apart. There, at one mean-value k-point, away from Γ, VASP relaxed 86 defect structures with PBEsol, and then, with r²SCAN, the best at each charge that the defect held. A relaxation stops, often at its first step in the second functional, once it is predicted to gain under 4 meV more in the first or 8 meV in the second (16 after its first step), and that gain is counted. One that runs out of steps may have up to 50 meV left. The size correction (after Kumagai and Oba) uses a static permittivity of 12.8. Of the structures in PBEsol, 28 began from random distortions on the reported site, at charges of +2, +1 and −1, and 24 of these came to no usable end. Where PBEsol left other forms near the best there, the lowest few were relaxed in r²SCAN too. Next, two in PBEsol began from the best structure of a nearby charge. Last, at +1, eight in PBEsol began with two of the host's O atoms joined, which led to a lower state at a charge of +1. That stage, with its finds carried to nearby charges, lowered the first supercell's own state by 0.55 eV at +1. Each of two sites of Y had its own search through the charges. The numbers here are for the site Y1, on which the defect costs least in r²SCAN, to within 0.05 eV, at a charge of 0.", "The levels on the other site are only for information, and are from r²SCAN's energies in the first supercell, counted from HSE06's valence-band top. On Y2 it costs 0.07 eV more in mid-gap, and has (+1/0) unsettled at 0.53 eV; (0/−1) at 1.05 eV.", "This Ca has no valence electron left to give once the defect's charge is −1, so at +1 the further holes are on the host's atoms.", "Only the nearest neighbours are listed, so longer bonds may be left out.", "An element's sites are numbered in the order in which the structure lists them.", "Every value leaves out spin–orbit coupling, which in r²SCAN hardly changes the host's gap.", "The host was relaxed with its symmetry kept. On a coarser k-mesh that both codes took, VASP's gap with the supercell's PAW files differs from our DFT code's in HSE06 by −0.007 eV (−0.1%), and in DD-RSH-CAM by −0.018 eV (−0.3%).", "DD-RSH-CAM's share of exact exchange comes from the electronic permittivity in r²SCAN, and wasn't made self-consistent. Fitted to the screening in the random-phase approximation on r²SCAN's bands, its inverse range is 1.37 Å⁻¹.", "The search can still miss a lower structure. In 91 settled defects of a random sample, twelve further random starting structures at each charge that they held lowered the least energy at some Fermi level by over 0.1 eV in 11, in r²SCAN's first supercell. The median of those falls was 0.4 eV (17% of the gap), and the largest 1.9 eV. Counting unstable charges too, 27 of 424 states fell by over 0.1 eV. This record's values include no such further random structures.", "To scale any error here, 0.1 eV is 1.8% of this crystal's gap in HSE06. The tests and other runs of ours that the methods' notes cite mostly used earlier builds of the programs."], "on r²SCAN": ["Aligned by the mean electrostatic potential, HSE06's valence-band top lies 0.74 eV below r²SCAN's, and its conduction-band bottom 0.24 eV above r²SCAN's, whose gap is 4.67 eV with the supercell's settings. Unless it is said below, a deep level stays put while those edges move, so its depth changes by that edge's shift.", "With r²SCAN, VASP also relaxed the states that are stable or nearly so in a larger supercell, of 160 atoms whose images lie 15.0 Å apart, and corrected them likewise. That changed their energies by +0.06 eV at +1, −0.01 eV at 0 with the hole trapped and −0.01 eV at −1. The results include those changes, while the structures and the relaxation that follows a capture are the first cell's. Any other charge takes the change of the nearest one that was repeated without a trapped carrier. Counting from the valence-band top, the first cell alone gave (+1/0) unsettled at 0.43 eV; (0/−1) at 1.01 eV.", "The level (+1/0) isn't settled, since if the localised hole comes out too deep, it comes out too near the valence band. The crossing (+1/−1) doesn't depend on that, and lies 0.68 eV above the valence-band top. At the level (0/−1) the hole is localised on a single O (one with 1 Ca and 3 Y neighbours). Its energy is taken from the orbital that it empties, in the distorted cell with that orbital filled, since r²SCAN would spread it out, and moves with the valence-band top from r²SCAN to HSE06.", "At a charge of 0 the defect has the localised hole. 66% of its orbital is on one O, with 7% on another O nearby.", "At a charge of 0 the defect can capture an electron from the conduction-band bottom, which frees 4.65 eV. The atoms then move, by 2.3 amu^½ Å in mass-weighted distance, and give 1.04 eV to phonons, so the emission peaks at 3.60 eV. Of that relaxation, 0.33 eV is the correction for the cell's size, mostly for the ions' polarisation beyond it. The motion and its forces are only those within the cell. By the forces that set off that motion, the phonons' mean energy is 49 meV, and so the Huang–Rhys factor is 21. That makes the band 0.53 eV wide at half its height in the cold, and 0.62 eV at 300 K. The two states' parabolas cross 3.1 eV up, which is the classical barrier to capture without light. Any error in HSE06's gap passes into these energies. Stiff modes rule the phonons' mean energy, so the Huang–Rhys factor is a lower bound. The electron is taken from its band's edge, though by this method it first traps itself in this crystal, by perhaps 0.41 eV, which would lower the zero-phonon line by as much. In our tests of an earlier version of this method in GaN, emission peaks were 0.15 to 0.9 eV too low, or 4 to 26% of its gap.", "By this method a hole also traps itself in the perfect crystal, by 0.51 eV, so no more than the rest of its depth binds it to the defect.", "These numbers aren't settled, and are only for information. Counted from the valence-band top, the runs put the level (+1/0) at 0.36 eV.", "O₂ is taken as no richer than at 1000 K and 1 bar, and all else is at 0 K. With the Fermi level less than 3.07 eV below the conduction-band bottom its energy is below zero, so it would form until it had pushed the Fermi level back.", "HSE06 often makes so wide a gap too narrow, by a few tenths of an eV or, in the widest, by over 2 eV, so levels may lie further from one edge or both than is given, and one just inside the true gap may be missed. The edges' error also passes into the formation energies of charged states, and of those with a shallow or localised carrier.", "The chemical potentials rest on energies at 0 K in r²SCAN, by our DFT code, of the elements, the host and any competing phases, each relaxed within its symmetry and searched for lower magnetic states in small cells. Those phases were picked from lists of known and predicted crystals by earlier calculations and learned potentials' estimates, so one may have been missed. Unmeasured cells that seem to be only the host with a little of the guest weren't counted.", "Between the charges +1 and −1 this Ca's Bader charge changes by only 0.01 e, so the carriers that make that difference probably lie mostly on the host's atoms."], "on HSE06": ["Our DFT code then relaxed the perfect cell and four of the defect's structures in HSE06, on the same lattice. The perfect cell's atoms hardly moved. The valence-band top and the gap of 5.65 eV are HSE06's by our DFT code for the crystal's own cell, whose atoms were relaxed likewise, but on a k-mesh and with its symmetry kept. That hardly changed the gap.", "At each structure's end our DFT code searched for a lower electronic state, with the net spin free. The atoms were held in that search, so it can miss a state that is lower only once they have moved. For the states that count it found none more than 0.03 eV lower.", "With r²SCAN, VASP also relaxed the states that are stable or nearly so in a larger supercell, of 160 atoms whose images lie 15.0 Å apart, and corrected them likewise. That changed their energies by +0.06 eV at +1, −0.01 eV at 0 and −0.01 eV at −1. HSE06 wasn't run in that cell, and its energies at those charges are given the same changes. Any other charge takes the change of the nearest one that was repeated without a trapped carrier. Where its own hole is spread and not trapped, that state takes the change of the one without it.", "As the Fermi level rises through the gap, the defect's charge goes from +1 to −1. (+1/−1) lies 0.83 eV above the valence-band top and 4.83 eV below the conduction-band bottom. It takes more than one electron at once (negative U), and there the charge 0 lies 0.21 eV higher.", "Counting from the valence-band top, the study from r²SCAN's energies, in the same gap, has (+1/0) unsettled at 0.36 eV; (0/−1) at 1.01 eV. That study's energy at a charge of 0 isn't plain r²SCAN's, whose self-interaction tends to spread a carrier. The trapped hole's energy is taken from its orbital, as calculated in the same structure without that carrier.", "The defect's own relaxation in HSE06 gained 0.39 eV at +2, 0.03 eV at +1, 0.01 eV at 0 and 0.00 eV at −1. With self-interaction taken out, the study in r²SCAN traps a hole 1.01 eV from the valence-band top, at a charge of 0. Methods can differ by half an eV or more on such a carrier, even on one structure.", "The following capture's numbers are only for information, and aren't settled, since one of its two states isn't counted as stable. At a charge of 0 the defect can capture an electron from the conduction-band bottom, which frees 5.03 eV. The atoms then move, by 2.6 amu^½ Å in mass-weighted distance, and give 1.25 eV to phonons, so the emission peaks at 3.78 eV. Of that relaxation, 0.32 eV is the correction for the cell's size, mostly for the ions' polarisation beyond it. The motion and its forces are only those within the cell. By the forces that set off that motion, the phonons' mean energy is 48 meV, and so the Huang–Rhys factor is 26. That makes the band 0.58 eV wide at half its height in the cold, and 0.68 eV at 300 K. The two states' parabolas cross 2.8 eV up, which is the classical barrier to capture without light. Any error in HSE06's gap passes into these energies. This capture is at the level (0/−1), 0.62 eV above the valence-band top and 5.03 eV below the conduction-band bottom. That isn't among the levels above, since the state at a charge of 0 misses being stable by 0.21 eV where it comes nearest.", "HSE06 often makes so wide a gap too narrow, by a few tenths of an eV or, in the widest, by over 2 eV, so levels may lie further from one edge or both than is given, and one just inside the true gap may be missed."], "on DD-RSH-CAM": ["Our DFT code then relaxed the perfect cell and four of the defect's structures in DD-RSH-CAM, on the same lattice. The perfect cell's atoms moved by up to 0.01 Å, which gained 0.03 eV, and the defect's structures were given the same moves beforehand. The valence-band top and the gap of 7.08 eV are DD-RSH-CAM's by our DFT code for the crystal's own cell, whose atoms were relaxed likewise, but on a k-mesh and with its symmetry kept. That hardly changed the gap. DD-RSH-CAM's share of exact exchange falls from 100% at short range to 27% at long range, which is the inverse of the crystal's electronic permittivity, and is half way between at 0.3 Å.", "At each structure's end our DFT code searched for a lower electronic state, with the net spin free. The atoms were held in that search, so it can miss a state that is lower only once they have moved. For the states that count it found none more than 0.03 eV lower.", "With r²SCAN, VASP also relaxed the states that are stable or nearly so in a larger supercell, of 160 atoms whose images lie 15.0 Å apart, and corrected them likewise. That changed their energies by +0.06 eV at +1, −0.01 eV at 0 and −0.01 eV at −1. DD-RSH-CAM wasn't run in that cell, and its energies at those charges are given the same changes. Any other charge takes the change of the nearest one that was repeated without a trapped carrier. Where its own hole is spread and not trapped, that state takes the change of the one without it.", "As the Fermi level rises through the gap, the defect's charge goes from +2 to +1, then −1. (+2/+1) lies 0.98 eV above the valence-band top and 6.10 eV below the conduction-band bottom. (+1/−1) lies 1.91 eV above the valence-band top and 5.17 eV below the conduction-band bottom. It takes more than one electron at once, but there the charge 0 lies 0.01 eV higher, so near that a negative U isn't shown.", "Counting from the valence-band top, the study from r²SCAN's energies, in HSE06's gap of 5.7 eV, has (+1/0) unsettled at 0.36 eV; (0/−1) at 1.01 eV. That puts (0/−1) 4.65 eV below HSE06's conduction-band bottom. That study's energy at a charge of 0 isn't plain r²SCAN's, whose self-interaction tends to spread a carrier. The trapped hole's energy is taken from its orbital, as calculated in the same structure without that carrier.", "The defect's own relaxation in DD-RSH-CAM gained 0.95 eV at +2, 0.09 eV at +1, 0.05 eV at 0 and 0.01 eV at −1. With self-interaction taken out, the study in r²SCAN traps a hole 1.01 eV from the valence-band top, at a charge of 0. Methods can differ by half an eV or more on such a carrier, even on one structure.", "The following capture's numbers are only for information, and aren't settled, since one of its two states isn't counted as stable. At a charge of 0 the defect can capture an electron from the conduction-band bottom, which frees 5.18 eV. The atoms then move, by 2.8 amu^½ Å in mass-weighted distance, and give 1.41 eV to phonons, so the emission peaks at 3.77 eV. Of that relaxation, 0.35 eV is the correction for the cell's size, mostly for the ions' polarisation beyond it. The motion and its forces are only those within the cell. By the forces that set off that motion, the phonons' mean energy is 48 meV, and so the Huang–Rhys factor is 29. That makes the band 0.61 eV wide at half its height in the cold, and 0.72 eV at 300 K. The two states' parabolas cross 2.5 eV up, which is the classical barrier to capture without light. Any error in DD-RSH-CAM's gap passes into these energies. This capture is at the level (0/−1), 1.90 eV above the valence-band top and 5.18 eV below the conduction-band bottom. That isn't among the levels above, since the state at a charge of 0 misses being stable by 0.01 eV where it comes nearest.", "In our tests on oxides of Zn, Cd or main-group metals, DD-RSH-CAM's gap was usually wider than the measured one, in nine of them by 0.7 eV on average. So this gap may be too wide, and levels may lie nearer one edge or both than is given.", "The search can miss holes that are trapped on separate anions, and the hybrid was given a further start for them only where its notes say so, on one choice of atoms. So a state with several holes may lie lower than any here, by some tenths of an eV or more, which would move or add levels on the valence band's side."]}, "run_times": ["HSE06 single point, with a search for lower states, in our DFT code, 2 runs (80 atoms): 199 to 388 s each on 8 vCPUs (AMD EPYC).", "HSE06 relaxation, with a search for lower states, in our DFT code, 5 runs (80 atoms): 232 to 3,379 s each on 8 vCPUs (AMD EPYC, Intel Xeon).", "HSE06 band edges of the host in our DFT code (40 atoms): 54 s on 16 vCPUs (AMD EPYC).", "HSE06 relaxation of the host's own cell in our DFT code (40 atoms): 318 s on 8 vCPUs (Intel Xeon).", "HSE06 band edges of the host in our DFT code (40 atoms): 151 s on 8 vCPUs (Intel Xeon).", "DD-RSH-CAM single point, with a search for lower states, in our DFT code, 2 runs (80 atoms): 528 to 600 s each on 8 vCPUs (AMD EPYC, Intel Xeon).", "DD-RSH-CAM relaxation, with a search for lower states, in our DFT code, 5 runs (80 atoms): 414 to 3,826 s each on 8 vCPUs (AMD EPYC, Intel Xeon).", "DD-RSH-CAM band edges of the host in our DFT code (40 atoms): 93 s on 16 vCPUs (AMD EPYC).", "DD-RSH-CAM relaxation of the host's own cell in our DFT code (40 atoms): 278 s on 8 vCPUs (AMD EPYC).", "DD-RSH-CAM band edges of the host in our DFT code (40 atoms): 675 s on 8 vCPUs (Intel Xeon).", "HSE06 single point of a reference in our DFT code, 2 runs (1 to 2 atoms): 13 to 32 s each on 8 vCPUs (AMD EPYC).", "r²SCAN single point, with a search for lower states, in our DFT code, 4 runs (80 atoms): 51 to 245 s each on 8 vCPUs (AMD EPYC, Intel Xeon).", "r²SCAN single point of a reference in our DFT code, 2 runs (1 to 2 atoms): 3 to 11 s each on 8 vCPUs (AMD EPYC, Intel Xeon)."]}